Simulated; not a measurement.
{"formula": "Rh2CoGa", "space_group": "P4/mmm", "property": "band gap", "method": {"name": "HSE06, without phonons or spin–orbit coupling", "program": "dft", "known_error": "In our tests HSE06 closed several narrow gaps, of up to 0.3 eV, and an optical one of 0.75 eV. A zero can also be false where the real crystal has a lower symmetry."}, "notes": ["The remaining notes are on the crystal's structure and ground state.", "r²SCAN puts the magnetic metals Cr, Fe and Co too low in energy beside many of their compounds, so one that has been made can seem unstable, most of all where that element is among its competing phases.", "r²SCAN can give a metal moments that are too large, or that the real one lacks, and can choose the wrong order."], "values": {"band_gap_eV": 0.0}, "structure": {"cell": {"a": 4.214, "c": 2.992}, "sites": [["Rh", "2e", 0, 0.5, 0.5], ["Co", "1a", 0, 0, 0], ["Ga", "1c", 0.5, 0.5, 0]], "relaxed_in": "r²SCAN", "starting_structure": "a calculated one from the Alexandria database"}, "ground_state": {"method": "r²SCAN", "program": "dft", "energy_above_hull_meV_per_atom": 5, "band_gap_eV": 0.0, "magnetic_order": "ferromagnetic"}, "notes_on_the_results": {"notes": ["Neither spin has a gap at the Fermi level in HSE06."]}, "run_times": {"this_property": ["HSE06 single point with band energies (4 atoms, 441 k-points, bands at 13 k-points, spin-polarised): 6.6 min on 16 vCPUs (AMD EPYC).", "HSE06 single point (4 atoms, 441 k-points, spin-polarised): 61 s on 16 vCPUs (AMD EPYC).", "Together these used 2.0 vCPU-hours."]}}